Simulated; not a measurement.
{"formula": "La4InGa3", "space_group": "R-3m", "property": "relaxed structure and formation energy", "method": {"name": "r²SCAN", "program": "dft", "known_error": "On alloys and other crystals with few anions or none in our tests, it missed measured formation enthalpies by 0.05 eV per atom and volumes by 1.5% on average. Its competing phases and elements may have used any of our builds. Put on one zero, their energies agreed within 0.13 meV per atom in nine of ten, but about one magnetic run in fifty ended in another state."}, "notes": ["The hull is built from a list of measured and predicted phases of these elements, in the same method. Most of those were relaxed by a learned potential and then loosely by DFT, which in a few left the potential's cell as it was.", "The states at the Fermi level are averaged over about 0.1 eV.", "A label such as La1 counts that element's sites, in the structure's order.", "The formation energy is relative to double hcp La, tetragonal In and α-Ga.", "Our list of phases has no other structure of this formula, so none was compared."], "values": {"formation_energy_eV_per_atom": -0.619, "energy_above_hull_meV_per_atom": 64, "cohesive_energy_eV_per_atom": 3.95, "band_gap_eV": 0.0, "states_at_fermi_level_per_eV_per_atom": 0.47, "unenhanced_sommerfeld_coefficient_mJ_per_K2_per_mol_of_atoms": 1.11, "density_g_per_cm3": 6.56, "volume_Å3_per_atom": 27.85, "magnetic_order": "none", "dimensions_of_bonding": 3, "is_polar": false, "nearest_neighbours_Å": {"La–Ga": 3.18, "La–In": 3.35}, "neighbours": {"La1": "7 Ga (4 at 3.27 and 3 at 3.39 Å), 1 In at 3.44 Å and 6 La (3 at 3.68 and 3 at 3.82 Å)", "La2": "5 Ga (1 at 3.18, 3 at 3.24 and 1 at 3.34 Å), 3 In at 3.35 Å and 6 La (3 at 3.82 and 3 at 3.97 Å)", "In": "8 La (6 at 3.35 and 2 at 3.44 Å)", "Ga1": "8 La (2 at 3.18 and 6 at 3.27 Å) [cube]", "Ga2": "8 La at 3.24 to 3.39 Å"}, "shortest_distances_of_other_pairs_Å": {"In–Ga": 3.77, "Ga–Ga": 3.87}, "lowest_mixture_of_other_formulas": [{"formula": "LaGa", "space_group": "Cmcm", "share_of_atoms": 0.75, "formation_energy_eV_per_atom": -0.69, "structure_is_from": "the Materials Project"}, {"formula": "LaIn", "space_group": "I4/mmm", "share_of_atoms": 0.25, "formation_energy_eV_per_atom": -0.66, "structure_is_from": "our own calculations"}], "energy_above_that_mixture_meV_per_atom": 64}, "structure": {"cell": {"a": 5.401, "c": 26.459}, "sites": [["La", "6c", 0, 0, 0.1299], ["La", "6c", 0, 0, 0.3798], ["In", "3a", 0, 0, 0], ["Ga", "3b", 0, 0, 0.5], ["Ga", "6c", 0, 0, 0.2535]], "relaxed_in": "r²SCAN", "before_relaxation": {"source": "a calculated one from the Alexandria database", "space_group": "R-3m", "cell": {"a": 5.405, "c": 26.462}, "sites": [["La", "6c", 0, 0, 0.1297], ["La", "6c", 0, 0, 0.3797], ["In", "3a", 0, 0, 0], ["Ga", "3b", 0, 0, 0.5], ["Ga", "6c", 0, 0, 0.2533]]}}, "notes_on_the_results": {"notes": ["DFT reaches this structure both by itself and after a learned potential has taken the relaxation's first steps. No distortion of lower symmetry was looked for, except any that an order of spins or orbitals brings, so the crystal may be unstable against one.", "No lower state came from starting with parallel or opposed spins."]}, "run_times": {"relaxation_and_ground_state": ["The learned potential PET-MAD, first guess at the structure, which DFT may not use (8 atoms): 13 s on 4 vCPUs (AMD EPYC).", "r²SCAN single point, 9 runs (8 atoms): from 8 s (200 k-points, light settings) to 24 s (196 k-points, spin-polarised, light settings) on 4 vCPUs (AMD EPYC), summing to 2.2 min.", "r²SCAN single point, 4 runs (16 atoms, spin-polarised, light settings): from 10 s (98 k-points) to 13 s (100 k-points) on 16 vCPUs, summing to 47 s.", "r²SCAN relaxation (8 atoms, 196 k-points, 6 steps): 12 s on 16 vCPUs (AMD EPYC).", "r²SCAN relaxation (8 atoms, 64 k-points, 2 steps): 9 s on 4 vCPUs (AMD EPYC).", "r²SCAN single point with band energies (8 atoms, 242 k-points, bands at 98 k-points): 9 s on 16 vCPUs (AMD EPYC).", "Together these used 28 vCPU-minutes."]}}